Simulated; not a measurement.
{"formula": "PdIr2S4", "space_group": "Pnma", "property": "refractive index and optical absorption", "method": {"name": "r²SCAN by independent particles, moved to HSE06's gap, without excitons, local fields, phonons or spin–orbit coupling", "program": "dft", "known_error": "In our tests on 54 crystals with direct gaps over 1.2 eV, it missed the refractive index measured below the gap by 3% on average, while Abbe numbers were about a quarter too high, and absorption near the edge was often only half the measured."}, "notes": ["If p, d or f levels of Ir form a band edge, spin–orbit coupling mixes them, which can brighten a weak or forbidden transition, though not one that parity forbids, and can shrink the spread between polarisations.", "The onsets share the error of HSE06's gap. In our tests on nine compounds of Pd, Pt or Ir without moments, none an oxide, fluoride or chloride, HSE06 missed the measured gap by 0.3 eV on average, either way.", "Coordinates of k are in the reciprocal axes of the conventional cell."], "structure": {"cell": {"a": 11.812, "b": 3.594, "c": 11.411}, "sites": [["Pd", "4c", 0.1221, 0.25, 0.0664], ["Ir", "4c", 0.1049, 0.25, 0.4164], ["Ir", "4c", 0.1576, 0.25, 0.7789], ["S", "4c", 0.0288, 0.25, 0.6112], ["S", "4c", 0.2159, 0.25, 0.2349], ["S", "4c", 0.2747, 0.25, 0.9456], ["S", "4c", 0.4403, 0.25, 0.3678]], "relaxed_in": "r²SCAN", "starting_structure": "a calculated one from the Alexandria database"}, "values": {"refractive_index_at_long_wavelengths": 3.75, "electronic_permittivity": 14.1, "refractive_index_at_589_nm": 4.43, "refractive_index_at_589_nm_by_polarisation": {"along a": 4.33, "along b": 4.33, "along c": 4.65}, "birefringence_at_long_wavelengths": 0.417, "birefringence_at_589_nm": 0.319, "abbe_number": null, "onset_of_direct_absorption_at_1_per_μm_eV": 1.47, "onset_above_band_gap_eV": 0.25, "onset_of_direct_absorption_at_10_per_μm_eV": 1.66, "direct_absorption_at_589_nm_per_μm": 23, "efficiency_of_an_ideal_solar_cell_0.5_μm_thick_by_direct_absorption_percent": 25.2}, "ground_state": {"method": "r²SCAN", "program": "dft", "energy_above_hull_meV_per_atom": 49, "magnetic_order": "none"}, "notes_on_the_results": {"notes": ["Every transition is moved up by 0.70 eV, which makes the least direct gap 1.47 eV, as in HSE06. The band gap in HSE06 is 1.22 eV, and without phonons nothing is absorbed between the two.", "The transition across r²SCAN's least direct gap, at a point near k = (0, 0.36, 0), is weak: its Kane energy 2|p|²/m is 0.29 eV, as a mean over polarisations (0.87 along a, 0.00 along b and 0.00 along c). The first transition at that point whose mean Kane energy is 1 eV or more lies 1.50 eV higher.", "Some polarisation reaches 1 per μm at 1.47 eV, and at 1.57 eV all of them do, a spread of 0.09 eV. By axis, it is first reached at 1.47 eV along a, 1.55 eV along b and 1.57 eV along c.", "Up to 8 eV, the mean ε₂, smoothed by 0.1 eV, has peaks of 11 at 2.2 eV and 14 at 3.5 eV.", "Light of 589 nm lies above the direct gap, so the index there is the real part of a complex one, which we haven't tested and which can change fast with the wavelength. The mean index doesn't rise from 656 nm to 486, where it is 4.29 and 4.19, so it has no Abbe number.", "Sunlight (AM1.5G) offers 39.0 mA/cm² above the band gap of 1.22 eV, of which a film 500 nm thick on a mirror, with no reflection at its front, absorbs 29.8 by direct transitions. With only the radiative loss of a perfect absorber with that gap, a film's efficiency would be 25.2%.", "The remaining notes are on the crystal's structure and ground state.", "At its size, the gap in r²SCAN is typically 20 to 40% too narrow, by our tests, and can be under half the real one."]}, "run_times": {"this_property": ["HSE06 single point with band energies (28 atoms, 32 k-points, bands at 5 k-points): 60 s on 32 vCPUs (Intel Xeon).", "r²SCAN single point with independent-particle optics (28 atoms, 90 k-points, 309 bands, k·p interpolation between the k-points): 83 s on 16 vCPUs (AMD EPYC).", "r²SCAN single point with independent-particle optics (28 atoms, 90 k-points, 1 k-point for the optics, 98 empty bands): 33 s on 16 vCPUs (AMD EPYC).", "Together these used 63 vCPU-minutes."]}}